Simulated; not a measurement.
{"formula": "CsLiMoO4", "space_group": "P6_3", "property": "Bader charges", "method": {"name": "r²SCAN, with Bader's analysis of the density", "program": "our DFT code", "known_error": "In our tests on over 100 crystals, our DFT code's and VASP's mean charges of an element differed by 0.01 e in the median, and by about 0.3 e at most, in perchlorates, where our DFT code's match a calculation with all the electrons."}, "notes": ["A Bader charge is not an oxidation state: in a salt it's usually smaller, and in an alloy it also counts how the atoms share the space.", "Our own script averages the atoms' charges, and gives any maximum of the density on a bond between two like atoms of a non-metal or metalloid to those atoms.", "The remaining notes are on the crystal's structure and ground state.", "In a wide-gap oxide of Ti, V, Nb, Ta, Mo or W, the gap in r²SCAN is typically 0 to 15% below the measured edge of absorption, by our tests."], "caution": "The crystal's structure or ground state is in some doubt; see the notes after the results.", "values": {"mean_charges_e": {"Cs": 0.9, "Li": 0.9, "Mo": 2.69, "O": -1.12}, "mean_basin_volumes_Å3": {"Cs": 36.1, "Li": 3.1, "Mo": 11.4, "O": 19.5}}, "structure": {"cell": {"a": 5.677, "c": 9.68}, "sites": [["Cs", "2a", 0, 0, 0], ["Li", "2b", "1/3", "2/3", 0.1694], ["Mo", "2b", "1/3", "2/3", 0.785], ["O", "2b", "1/3", "2/3", 0.9677], ["O", "6c", 0.0208, 0.393, 0.7265]], "relaxed_in": "r²SCAN", "starting_structure": "a calculated one from the Open Quantum Materials Database"}, "ground_state": {"method": "r²SCAN", "program": "our DFT code", "energy_above_hull_meV_per_atom": 8, "magnetic_order": "none"}, "notes_on_the_results": {"notes": ["The basins leave out 5% of the cell, where the density is under 0.001 electrons per bohr³.", "The remaining notes are on the crystal's structure and ground state.", "The crystal lies 8 meV per atom above another structure of this formula, one from OQMD in space group Cc."]}, "run_times": {"this_property": ["Our DFT code, r²SCAN single point with Bader charges (14 atoms, 196 k-points): 29 s on 4 vCPUs (Intel Xeon)."]}}